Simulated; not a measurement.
{"formula": "CsMnGa2(PO4)3·2H2O", "space_group": "C2/c", "property": "band gap and magnetic moments under pressure", "method": {"name": "r²SCAN+U (U = 1.7 eV on Mn), from cells of slightly less and more volume with the shape and atoms relaxed, at 0 K", "program": "dft", "known_error": "In our tests of r²SCAN on nine mostly stiff crystals without moments, the gap's dE/d ln V was on average 1.0 eV from the measured one and its dE/dP 7 meV per GPa, though a soft crystal's error per GPa can be many times that, and those tests say nothing of a magnet's slopes."}, "notes": ["The remaining notes are on the crystal's structure and ground state.", "In our tests on oxides of divalent Mn or Ni, the gap in r²SCAN with a U was mostly too narrow, by up to 1.8 eV.", "r²SCAN+U can choose the wrong magnetic order, or give one to a crystal that really has none."], "caution": "Some of these results are doubtful; see the notes after them.", "structure": {"cell": {"a": 13.51, "b": 10.38, "c": 8.91, "beta": 108.99}, "sites": [["Cs", "4e", 0, 0.1397, 0.25], ["Mn", "4e", 0, 0.7836, 0.25], ["Ga", "8f", 0.1705, 0.4256, 0.5756], ["H", "8f", 0.1654, 0.1212, 0.007], ["H", "8f", 0.1578, 0.2671, 0.0522], ["P", "4e", 0, 0.5047, 0.25], ["P", "8f", 0.2111, 0.1286, 0.6713], ["O", "8f", 0.0561, 0.4157, 0.3888], ["O", "8f", 0.0747, 0.4018, 0.7046], ["O", "8f", 0.0995, 0.1064, 0.6666], ["O", "8f", 0.1186, 0.1953, 0.9898], ["O", "8f", 0.208, 0.4118, 0.1664], ["O", "8f", 0.2295, 0.0477, 0.5376], ["O", "8f", 0.2369, 0.2721, 0.6575]], "relaxed_in": "r²SCAN+U (U = 1.7 eV on Mn)", "starting_structure": "a measured one from the Crystallography Open Database"}, "values": {"gap_slope_with_pressure_meV_per_GPa": null, "gap_slope_with_log_volume_eV": null, "least_direct_gap_slope_with_log_volume_eV": -1.47, "log_moment_slope_with_log_volume": 0.0, "hydrostatic_bulk_modulus_GPa": 76.6}, "ground_state": {"method": "r²SCAN+U", "program": "dft", "energy_above_hull_meV_per_atom": 0, "band_gap_eV": 3.83, "magnetic_order": "ferromagnetic", "kind_of_order_is_decided_in_this_method": false}, "notes_on_the_results": {"notes": ["With 2% less and more volume (steps of 0.02 in ln V), and the shape and atoms relaxed, in the same magnetic order, the pressure changes by +1.57 and −1.49 GPa, which is a bulk modulus of 76.6 GPa. Each 1% of volume changes a by 0.43%, b by 0.27% and c by 0.23%, and the angles too.", "The r²SCAN+U gap changes by +21 meV when squeezed and by −30 meV when stretched. Those make no single slope, as the top of the valence bands moves to another k-point when squeezed. The squeezed side alone gives a dE/d ln V of −1.06 eV and the stretched side −1.51, and neither counts as a result.", "The least direct gap changes by +29 meV when squeezed and by −30 meV when stretched, so its dE/d ln V is −1.47 eV and its dE/dP is 19.2 meV per GPa.", "The integral of the spin density's size, which is 0.20 μB per atom, changes by −0.01% when squeezed and by +0.01% when stretched, so d ln m/d ln V is 0.00. The net moment doesn't change.", "The remaining notes are on the crystal's structure and ground state.", "The magnetic order is undecided, since the lowest states are too close to rank with confidence.", "The gap depends on the order: in r²SCAN+U and on the same k-points, another state, with opposed spins and no net moment, has a gap that is 0.06 eV wider."]}, "run_times": {"this_property": ["r²SCAN+U relaxation in a fixed cell, 7 runs (50 atoms, 72 k-points, spin-polarised): from 64 s (3 steps) to 2.1 min (6 steps) on 16 vCPUs, summing to 11 min.", "r²SCAN+U single point with band energies, 3 runs (50 atoms, 72 k-points, spin-polarised): from 68 s (bands at 52 k-points) to 89 s (bands at 51 k-points) on 16 vCPUs, summing to 3.8 min.", "Together these used 4.0 vCPU-hours."]}}